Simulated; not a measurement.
{"formula": "La3RhPd2In2Sn", "space_group": "Amm2", "property": "Mössbauer parameters", "of": {"nucleus": "119Sn"}, "method": {"name": "r²SCAN", "program": "dft", "known_error": "In our tests its isomer shifts missed 27 measured ones by 0.12 mm/s on average, and its splittings were typically a quarter off, and too large for tin(II)."}, "notes": ["The parameters are for atoms at rest. Velocities are for the γ ray of 23.87 keV. The splitting has the sign of eQVzz, for the excited level's tabulated quadrupole moment Q of −132 mb (Stone, IAEA, INDC(NDS)-0833, 2021).", "The isomer shift is against CaSnO₃ or SnO₂, from the density at the nucleus by a straight line that is fitted to the measured shifts of 27 sites. How well it ranks similar crystals hasn't been tested.", "Spin–orbit coupling is left out, which can move the gradients at and beside In and Sn. In our tests it moved some heavy elements' by next to nothing, and Bi's in Bi₂Se₃ by over half.", "Where the asymmetry is near 1, the signs and Vzz's axis say little."], "structure": {"cell": {"a": 4.319, "b": 13.123, "c": 7.57}, "sites": [["La", "2a", 0, 0, 0], ["La", "4d", 0, 0.2039, 0.3827], ["Rh", "2a", 0, 0, 0.5811], ["Pd", "4e", 0.5, 0.1658, 0.0906], ["In", "4e", 0.5, 0.1196, 0.7096], ["Sn", "2b", 0.5, 0, 0.3489]], "relaxed_in": "r²SCAN", "starting_structure": "a calculated one from the Open Quantum Materials Database"}, "values": {"sites": {"Sn": {"isomer_shift_mm_per_s": 1.77, "quadrupole_splitting_mm_per_s": 0.96, "Vzz_1e21_V_per_m2": -10.5, "asymmetry": 0.82, "Vzz_axis": "along a"}}}, "ground_state": {"method": "r²SCAN", "program": "dft", "energy_above_hull_meV_per_atom": 8, "magnetic_order": "none"}, "notes_on_the_results": {"notes": ["By Löwdin's projections, Sn's valence shell holds 1.32 s and 2.86 p electrons, of which the p orbital along the axis of Vzz holds 1.02 electrons, and the two across it 0.92 each on average. These counts move charge from anions to cations, so they compare only between sites with like neighbours, and to about 0.03 electron. In our tests an imbalance of under 0.2 electron followed the gradient poorly. In a few test crystals an s electron was worth about +3.6 mm/s of shift, and a p electron −0.4."]}, "run_times": {"this_property": ["r²SCAN single point with electric field gradients, 2 runs (9 atoms): 27 s (960 k-points) and 38 s (1,792 k-points) on 16 vCPUs (AMD EPYC).", "r²SCAN single point (9 atoms, 420 k-points): 65 s on 4 vCPUs (AMD EPYC).", "Together these used 22 vCPU-minutes."]}}